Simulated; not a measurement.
{"formula": "Mn3O2F4", "space_group": "Pmn2_1", "property": "orbital make-up of the electronic states", "method": {"name": "r²SCAN+U (U = 1.7 eV on Mn), with Löwdin's projections of the states", "program": "our DFT code", "known_error": "In our tests on eleven compounds of Cr to Ni, VASP's U, which acts on other orbitals than our DFT code's, gave the d states 1 to 9 points more of the valence edge, in one made the lowest empty state another band's, and moved the d states' centre up by up to 0.4 eV and the anion's p down by up to 0.6 in the five where those were compared, while another choice of orbitals often changes a share by 10 to 60% of itself."}, "notes": ["Our DFT code projects the states on free atoms' orbitals, made orthogonal by Löwdin's method, and our own script averages over energy, so counts and shares are approximate.", "A shell's centre is the mean energy of the middle 80% of its filled states, over all its element's atoms, and its marks are the means around their 10% and 90% points. Its count includes its share of the bonds, so a formally empty shell has one too.", "What a shell has below the lowest energy that is counted, as in the 2s bands of N, O and F, is left out, so its count can be short.", "Energies are from the valence-band top, and states are counted down to −12 eV. A shell may have gaps between its marks, so its centre is a mean and needn't be a level. Weight in a distant band can pull a mark far out, and the centre too.", "The U lowers the filled states of the shell that it acts on and raises the empty ones, so these figures depend on its size.", "The shares of the highest filled and the lowest empty state are means over any states that are degenerate with them. Those within 0.3 eV can differ, since a flatter band nearby can outweigh that state.", "The rest of the states lies in shells that aren't named, such as most elements' outer s, or in no orbital, as between the atoms. Most metals' empty p shells aren't projected on, so their neighbours' counts and shares take in part of that weight.", "The remaining notes are on the crystal's structure and ground state.", "In our tests on five chlorides and bromides, the gap in r²SCAN with a U was up to 1.5 eV too narrow. We have tested no fluoride, whose gap may be several eV too narrow.", "r²SCAN+U can choose the wrong magnetic order, or give one to a crystal that really has none."], "caution": "The crystal's structure or ground state is in some doubt; see the notes after the results.", "structure": {"cell": {"a": 9.683, "b": 4.693, "c": 4.591}, "sites": [["Mn", "2a", 0, 0.2449, 0], ["Mn", "4b", 0.1742, 0.7087, 0.4646], ["O", "4b", 0.1712, 0.4426, 0.1576], ["F", "2a", 0, 0.5085, 0.6491], ["F", "2a", 0, 0.8991, 0.2861], ["F", "4b", 0.1605, 0.0145, 0.7583]], "relaxed_in": "r²SCAN+U (U = 1.7 eV on Mn)", "starting_structure": "a calculated one from the Materials Project"}, "values": {"filled_shells": {"Mn 3d": {"electrons_per_atom": 4.9, "centre_eV": -3.61, "lower_mark_eV": -6.4, "upper_mark_eV": -1.0}, "O 2p": {"electrons_per_atom": 5.1, "centre_eV": -3.6, "lower_mark_eV": -6.0, "upper_mark_eV": -1.1}, "F 2p": {"electrons_per_atom": 5.7, "centre_eV": -5.36, "lower_mark_eV": -7.0, "upper_mark_eV": -3.4}}, "shares_within_0.3_eV_of_the_valence_band_top_percent": {"Mn 3d": 55, "O 2p": 28, "F 2p": 13, "the rest": 4}, "shares_within_0.3_eV_of_the_conduction_band_bottom_percent": {"Mn 3d": 56, "O 2p": 27, "F 2p": 11, "the rest": 7}, "shares_of_the_highest_filled_state_percent": {"Mn 3d": 52, "O 2p": 36, "F 2p": 9, "the rest": 3}, "shares_of_the_lowest_empty_state_percent": {"Mn 3d": 61, "O 2p": 19, "F 2p": 11, "the rest": 9}, "other_spins_edge_below_the_valence_band_top_eV": 1.71, "other_spins_edge_above_the_conduction_band_bottom_eV": 2.75, "top_and_bottom_have_opposite_spins": false}, "ground_state": {"method": "r²SCAN+U", "program": "our DFT code", "energy_above_hull_meV_per_atom": 44, "magnetic_order": "ferromagnetic"}, "notes_on_the_results": {"notes": ["The remaining notes are on the crystal's structure and ground state.", "Another structure of this formula, one from the Materials Project in space group P4_2/mnm, lies 14 meV per atom below the crystal.", "The electrons with a U may settle in several states, and this is the lowest that a search found in this cell."]}, "run_times": {"this_property": ["Our DFT code, r²SCAN+U single point with density of states (18 atoms, 126 k-points, 864-point k-mesh for the density of states, spin-polarised): 3.7 min on 16 vCPUs (Intel Xeon)."]}}